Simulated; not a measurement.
{"formula": "C2H14Mn2N2O10P2", "space_group": "P1", "property": "relaxed structure and formation energy", "method": {"name": "r²SCAN+U+rVV10 (U = 1.7 eV on Mn)", "program": "dft", "known_error": "On molecular and organic crystals with hydrogen in our tests, none with a Hubbard U, it put 14 formation energies 0.1 eV per atom below their measured enthalpies, and made volumes 5% too small, on average. Its competing phases and elements may have used one too. Put on one zero, their energies agreed within 0.13 meV per atom in nine of ten, but about one magnetic run in fifty ended in another state."}, "notes": ["The hull is built from a list of measured and predicted phases of these elements, in the same method. Most of those were relaxed by a learned potential and then loosely by DFT, which in a few left the potential's cell as it was.", "The energies of the metals with a U, and of O₂, F₂ and Cl₂, each have a shift that is fitted to measured formation enthalpies.", "The formation energy leaves out zero-point energy, which matters with so much hydrogen, and in our tests those of compounds rich in N–H bonds lay 0.06 to 0.19 eV per atom below their measured enthalpies.", "An organic compound can lie far above the hull and still keep, since its bonds change only over high barriers.", "The groups are judged by their atoms' distances, and leave out bonds to metals.", "A label such as N1 counts that element's sites, in the structure's order.", "Our list of phases has no other structure of this formula, so none was compared.", "In our tests on oxides of divalent Mn or Ni, the gap in r²SCAN with a U was mostly too narrow, by up to 1.8 eV.", "r²SCAN+U+rVV10 can choose the wrong magnetic order, or give one to a crystal that really has none."], "values": {"formation_energy_eV_per_atom": -1.255, "energy_above_hull_meV_per_atom": 42, "band_gap_eV": 4.03, "gap_is_direct": true, "least_direct_gap_eV": 4.03, "density_g_per_cm3": 2.44, "volume_Å3_per_atom": 8.46, "magnetic_order": "ferrimagnetic", "kind_of_order_is_decided_in_this_method": true, "net_moment_μB_per_formula_unit": 0.0, "covalent_groups_of_non_metals_per_formula_unit": {"C2H10N2": 1, "H2O": 2, "PO4": 2}, "dimensions_of_bonding": 2, "is_polar": true, "nearest_neighbours_Å": {"H–O": 0.98, "N–H": 1.03, "H–C": 1.09, "P–O": 1.53, "Mn–O": 2.1}, "neighbours": {"N1 and N2": "3 H at 1.03 to 1.05 Å and 1 C at 1.48 Å", "H1, H4, H8 and H11": "1 O at 0.98 to 0.99 Å, facing 1 O at 1.76 to 1.96 Å (O–H···O 143 to 174°)", "H2, H5, H9 and H13": "1 N at 1.05 Å, facing 1 O at 1.64 to 1.74 Å (N–H···O 158 to 175°)", "H3 and H10": "1 N at 1.03 to 1.04 Å, facing 1 O at 1.84 to 1.91 Å (N–H···O 154 to 165°)", "H6, H7, H12 and H14": "1 C at 1.09 Å", "Mn1 and Mn2": "6 O at 2.10 to 2.45 Å [MnO₆ octahedron, uneven bonds, angles 64 to 104°]", "C1 and C2": "2 H at 1.09 Å (109 to 110° apart), 1 N at 1.48 Å and 1 C at 1.52 Å (N–C–C 109 to 110°)", "P1 and P2": "4 O at 1.53 to 1.56 Å", "O1 and O6": "1 P at 1.53 Å and 1 Mn at 2.12 Å (P–O–Mn 135 to 136°)", "O2 and O7": "1 P at 1.56 Å and 2 Mn (1 at 2.13 and 1 at 2.42 to 2.45 Å)", "O3 and O8": "1 P at 1.56 Å and 2 Mn at 2.10 to 2.21 Å", "O4 and O9": "2 H at 0.98 to 0.99 Å (107° apart) and 1 Mn at 2.24 Å", "O5 and O10": "1 P at 1.54 Å"}, "shortest_distances_of_other_pairs_Å": {"Mn–Mn": 3.64}, "lowest_mixture_of_other_formulas": [{"formula": "NH4MnPO4·H2O", "space_group": "Pmn2_1", "share_of_atoms": 0.875, "formation_energy_eV_per_atom": -1.46}, {"formula": "CH4", "space_group": "I-43m", "share_of_atoms": 0.078, "formation_energy_eV_per_atom": -0.258, "structure_is_from": "the Materials Project"}, {"formula": "C", "share_of_atoms": 0.047}], "energy_above_that_mixture_meV_per_atom": 42}, "measured": ["Measured at 294 K: a = 4.910 Å, b = 5.762 Å, c = 9.832 Å, α = 78.11°, β = 87.75° and γ = 85.63° (Song et al., Chemistry of Materials, 2003; COD 4000343). The relaxed volume is 0.2% smaller. In the measured cell, the relaxed fractional coordinates put every atom but H within 0.07 Å of its measured place, and every H within 0.29 Å. A measured place of H is often rough, above all where it was found with X-rays, which hardly see H and put it too near the atom that it is bonded to.", "Measured: volume 8.48 Å³/atom (294 K, diffraction)."], "structure": {"cell": {"a": 4.886, "b": 5.759, "c": 9.879, "alpha": 77.82, "beta": 87.87, "gamma": 85.13}, "sites": [["N", "1a", 0, 0, 0], ["N", "1a", 0.4366, 0.487, 0.9043], ["H", "1a", 0.06, 0.4513, 0.281], ["H", "1a", 0.1515, 0.0295, 0.0651], ["H", "1a", 0.2885, 0.4648, 0.8372], ["H", "1a", 0.4391, 0.0925, 0.6361], ["H", "1a", 0.4407, 0.3413, 0.9892], ["H", "1a", 0.453, 0.6863, 0.0588], ["H", "1a", 0.4763, 0.8533, 0.8857], ["H", "1a", 0.5528, 0.8353, 0.6187], ["H", "1a", 0.6279, 0.4757, 0.8531], ["H", "1a", 0.8102, 1.0078, 0.0505], ["H", "1a", 0.9563, 0.7199, 0.2761], ["H", "1a", 0.9631, 0.6326, 0.0238], ["H", "1a", 0.9907, 0.1434, 0.9136], ["H", "1a", 0.9896, 0.7927, 0.8489], ["Mn", "1a", 0.0677, 0.9798, 0.4753], ["Mn", "1a", 0.5675, 0.4937, 0.4297], ["C", "1a", 0.0657, 0.7725, 0.9536], ["C", "1a", 0.3742, 0.7113, 0.9543], ["P", "1a", 0.5118, 0.0617, 0.2702], ["P", "1a", 0.9946, 0.4323, 0.634], ["O", "1a", 0.3051, 0.4273, 0.6077], ["O", "1a", 0.3602, 0.2651, 0.3323], ["O", "1a", 0.3764, 0.8314, 0.3441], ["O", "1a", 0.3859, 0.9317, 0.6387], ["O", "1a", 0.4677, 0.1018, 0.1133], ["O", "1a", 0.8192, 0.0399, 0.2979], ["O", "1a", 0.8501, 0.6786, 0.566], ["O", "1a", 0.866, 0.2495, 0.5646], ["O", "1a", 0.8974, 0.5665, 0.2661], ["O", "1a", 0.9373, 0.3821, 0.7911]], "relaxed_in": "r²SCAN+U+rVV10 (U = 1.7 eV on Mn)", "before_relaxation": {"source": "a measured one from the Crystallography Open Database", "space_group": "P1", "cell": {"a": 4.91, "b": 5.762, "c": 9.832, "alpha": 78.11, "beta": 87.75, "gamma": 85.63}, "sites": [["N", "1a", 0, 0, 0], ["N", "1a", 0.4287, 0.4912, 0.904], ["H", "1a", 0.0053, 0.455, 0.2962], ["H", "1a", 0.131, 0.0219, 0.0552], ["H", "1a", 0.3011, 0.478, 0.8447], ["H", "1a", 0.4183, 0.075, 0.6492], ["H", "1a", 0.4285, 0.3681, 0.9755], ["H", "1a", 0.437, 0.6942, 0.0484], ["H", "1a", 0.4633, 0.8411, 0.8954], ["H", "1a", 0.5173, 0.848, 0.6452], ["H", "1a", 0.5917, 0.4931, 0.861], ["H", "1a", 0.8405, 0.9954, 0.0464], ["H", "1a", 0.9323, 0.691, 0.2942], ["H", "1a", 0.9706, 0.6496, 0.0156], ["H", "1a", 0.9906, 0.1192, 0.9263], ["H", "1a", 0.9955, 0.7891, 0.861], ["Mn", "1a", 0.0519, 0.9854, 0.4758], ["Mn", "1a", 0.5506, 0.5005, 0.4309], ["C", "1a", 0.0621, 0.7755, 0.9541], ["C", "1a", 0.3707, 0.7135, 0.9548], ["P", "1a", 0.4991, 0.0651, 0.2724], ["P", "1a", 0.9789, 0.439, 0.634], ["O", "1a", 0.2879, 0.4378, 0.6071], ["O", "1a", 0.3488, 0.2655, 0.3351], ["O", "1a", 0.3612, 0.8357, 0.3454], ["O", "1a", 0.3692, 0.9394, 0.639], ["O", "1a", 0.4587, 0.106, 0.1165], ["O", "1a", 0.8031, 0.043, 0.3018], ["O", "1a", 0.8365, 0.6826, 0.569], ["O", "1a", 0.853, 0.2593, 0.5618], ["O", "1a", 0.8832, 0.5675, 0.2676], ["O", "1a", 0.9245, 0.383, 0.7894]]}}, "notes_on_the_results": {"notes": ["DFT reaches this structure both by itself and after a learned potential has taken the relaxation's first steps. No distortion of lower symmetry was looked for, except any that an order of spins or orbitals brings, so the crystal may be unstable against one.", "Through its 6 O, each Mn shares an edge with 1 P, and corners with 4 Mn (Mn–O–Mn 115 to 122°) and 3 P. Through its 4 O, each P shares an edge with 1 Mn, and corners with 3 Mn. That count leaves out N and C.", "The strongest bonds, judged by their lengths, form layers and separate C₂H₁₀N₂ groups, and the shortest contact between those is H–O at 1.64 Å. Between atoms other than H it is N–O at 2.69 Å.", "The formation energy is relative to N₂ molecules, H₂ molecules, Mn's fitted energy, graphite, black P (measured enthalpies usually start from red P or else from white P, which lies higher) and O₂'s fitted energy.", "The relaxed crystal is itself among the listed phases, and the Materials Project or the COD lists a sample in its space group.", "Its opposed Mn moments are equal, as in an antiferromagnet, and it counts as ferrimagnetic only because no symmetry relates their sites.", "Occupations of the d shells' natural orbitals, out of 1 for each spin, with U = 1.7 eV on Mn: Mn1, majority 1.00 × 3, 0.99 × 2 and minority 0.09, 0.07, 0.03, 0.02 × 2; Mn2, majority 1.00 × 3, 0.99 × 2 and minority 0.08, 0.07, 0.03, 0.02 × 2.", "The band gap is direct, at Γ. Both edges of the gap belong to the spin of the positive moments. The valence bands are as high at the zone-boundary point k = (0, 0.5, 0), to within 0.01 eV. Here k is in the reciprocal axes of the conventional cell."]}, "run_times": {"relaxation_and_ground_state": ["The learned potential PET-OMat, first guess at the structure, which DFT may not use (32 atoms): 13 s on 4 vCPUs (AMD EPYC).", "r²SCAN+U+rVV10 single point, 24 runs (spin-polarised): from 10 s (32 atoms, 40 k-points, light settings) to 22 s (64 atoms, 24 k-points, light settings) on 16 vCPUs (AMD EPYC), summing to 6.6 min.", "r²SCAN+U+rVV10 relaxation, 6 runs (spin-polarised): from 27 s (32 atoms, 24 k-points, 8 steps) to 2.5 min (64 atoms, 84 k-points, 5 steps) on 16 vCPUs (AMD EPYC), summing to 7.0 min.", "r²SCAN+U+rVV10 single point with band energies, 2 runs (32 atoms, 168 k-points, spin-polarised): 90 s (bands at 154 k-points) and 99 s (bands at 52 k-points) on 16 vCPUs (AMD EPYC).", "Together these used 4.5 vCPU-hours."]}}